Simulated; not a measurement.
{"property": "hyperfine couplings of a paramagnetic defect, as ESR and ENDOR would see them", "host": "4H-SiC", "formula": "SiC", "defect": "B on a site of Si", "symbol": "B_Si", "charge": 0, "spin_S": "1/2", "lies_on": "the hexagonal site of Si", "method": "Every coupling is calculated by DFT, and not measured, in the plane-wave PAW program VASP 6.6.1 (a patched build), with the tensors as in Szász, Hornos, Marsman and Gali (Phys. Rev. B 88, 075202). Each is under its method's name: the screened hybrid HSE06; DD-PBE0, an unscreened hybrid with a share of 1/ε∞ = 0.151 of exact exchange (with ε∞ from r²SCAN in our DFT code); the meta-GGA r²SCAN; or the GGA PBEsol. With less exact exchange a trapped carrier tends to spread further. The cell has 160 sites, on r²SCAN's lattice from our DFT code, with the Γ point alone, a cutoff of 400 eV and the PAW files B, C and Si_GW. The starting structure and the spin came from an earlier search over sites, shapes and spins, in r²SCAN and HSE06 in our DFT code. HSE06 relaxed it at that spin, aiming at forces under 0.05 eV/Å. Each method was then made self-consistent at that one structure and spin, from HSE06's orbitals. To show the one k-point's error, which is probably smaller in the hybrids, PBEsol was also run on a 2×2×2 Monkhorst–Pack mesh. The contact term includes VASP's perturbative term for the core's polarisation at B and C, which VASP finds with a GGA's potential in every method. It leaves out the frozen core's polarisation at Si. The calculation is scalar-relativistic, with no spin–orbit coupling, and so has no g shift and no orbital term. It has no vibrations either. Nuclear spins, moments and abundances are from EasySpin's table, after Stone (IAEA INDC(NDS)-0658 and 0650).", "lab_check": "For nuclei other than transition-metal guests' own, the method passed its check against 73 measured couplings of 45 centres: HSE06's median error in a coupling's size was 7%, with 65 within 30%. DD-PBE0's was 7%, r²SCAN's 10% and PBEsol's 19%. HSE06's median error in 16 measured quadrupole couplings' sizes was 8%, and 58 of 71 centres had the point group of their source's model. Signs weren't checked, and many of the measured values were read from abstracts or from others' tables. Another 8 measured centres have no finished calculation.", "known_error": "In tests in HSE06 on a few centres, the largest coupling of the atom with the most spin changed by up to 7% in a cell twice as large (5 centres, in SiC, AlN, Si₃N₄ and HfO₂), by up to 3% with a higher cutoff and finer grids (9 centres), and by under 1% when relaxed further (10). In the first two of those tests, weaker couplings changed by up to 11% and 6%. All of those were at the Γ point. For five more centres in smaller cells of InGaZnO₄, In₂O₃ and ZnO, three of them at a mean-value point, the higher cutoff and finer grids changed none by over 4%. In narrower gaps the spin reaches further, and the errors are larger: for Se⁺ in Si, in PBEsol, 512 sites on a mesh changed the nearest Si's coupling by about 20%, and a weaker one by over a factor of two. Each PAW file was tested on a few small radicals or free ions, against all-electron X2C in PySCF in the same functional, with the coupling's operator by our own code. Each isotope below has VASP's error in a for the worst test with s-like spin, and for the worst with pure p or d spin, whose a comes from polarisation alone, where there was such a test. Those errors are percentages of the all-electron HSE06 value, and a positive one lies on the side away from zero. With p or d spin, much of r²SCAN's and PBEsol's difference from HSE06 in a is this error in the core's treatment, so b and the atoms' spins compare the functionals more fairly. The field gradients weren't tested in that way. Quadrupole couplings of B, Zn, Ga, Ge and In may be somewhat off. Searching 61 defects again, with three times the random moves, found a lower state at 7 of their 183 stable charges (4%).", "definitions": "Couplings are for H = S·A·I, with the state's whole spin S, and include the sign of the isotope's magnetic moment. The isotropic part a is the contact term. The axial part b is half of the dipolar principal value of largest size, so an axial tensor has a + 2b along its axis and a − b across it. At g = 2, 28.0 MHz splits a line by 1 mT. Vzz is the electric field gradient's principal value of largest size, and η is |Vxx − Vyy|/|Vzz|. In the methods other than HSE06, b and Vzz are from the principal values whose axes lie nearest to HSE06's. An atom's spin is the net spin, in electrons, of all the space that is nearer to it than to any other atom, so a vacancy's is shared among its neighbours. The parts by angular momentum are those within its PAW sphere, which misses much of a diffuse orbital and can take in some of a neighbour's. Places are in Å from the defect's middle. They and the axes are in the Cartesian frame of the primitive cell below. A small v is a vacancy.", "structure_in_HSE06": {"in_words": "One B lies 0.36 Å from a 4-fold site of Si, with 3 C at 1.65 to 1.66 Å.", "atoms_as_element_x_y_z_spin": ["B 0.00 0.00 0.00 0.03", "C 1.41 0.51 -0.69 0.04", "C -1.42 0.50 -0.69 0.04", "C 0.00 -0.29 1.64 0.03", "C 0.00 -2.27 -0.80 0.58"]}, "spin_on_all_atoms_by_element": {"HSE06": {"B": 0.03, "C": 0.92, "Si": 0.06}, "DD-PBE0": {"B": 0.03, "C": 0.91, "Si": 0.07}, "r²SCAN": {"B": 0.02, "C": 0.93, "Si": 0.05}, "PBEsol": {"B": 0.02, "C": 0.89, "Si": 0.09}, "PBEsol on the mesh": {"B": 0.03, "C": 0.87, "Si": 0.1}}, "isotopes": {"¹¹B": {"I": "3/2", "γ/2π_MHz/T": 13.663, "Q_barn": 0.04059, "natural_abundance_percent": 80.1, "tests_on_radicals": {"with s-like spin": {"all_electron_a_in_HSE06_MHz": 375, "VASP's_error_percent": {"HSE06": 1, "r²SCAN": 2, "PBEsol": 4}}, "with pure p spin": {"all_electron_a_in_HSE06_MHz": -22.0, "VASP's_error_percent": {"HSE06": 99, "r²SCAN": -81, "PBEsol": 5}}, "VASP's_error_in_b_in_HSE06_percent": 2}}, "¹³C": {"I": "1/2", "γ/2π_MHz/T": 10.708, "natural_abundance_percent": 1.07, "tests_on_radicals": {"with s-like spin": {"all_electron_a_in_HSE06_MHz": 288, "VASP's_error_percent": {"HSE06": 1, "r²SCAN": 9, "PBEsol": 5}}, "with pure p spin": {"all_electron_a_in_HSE06_MHz": 83.2, "VASP's_error_percent": {"HSE06": 5, "r²SCAN": 40, "PBEsol": 19}}, "VASP's_error_in_b_in_HSE06_percent": 3}}, "²⁹Si": {"I": "1/2", "γ/2π_MHz/T": -8.465, "natural_abundance_percent": 4.6832, "tests_on_radicals": {"with s-like spin": {"all_electron_a_in_HSE06_MHz": -416, "VASP's_error_percent": {"HSE06": 1, "r²SCAN": -5, "PBEsol": 2}}, "with pure p spin": {"all_electron_a_in_HSE06_MHz": -145, "VASP's_error_percent": {"HSE06": 3, "r²SCAN": -15, "PBEsol": 8}}, "VASP's_error_in_b_in_HSE06_percent": -1}}}, "about_the_shells": "No symmetry was imposed on the runs. The approximate point group has those of the crystal's operations that keep the nearby atoms within 0.07 Å (0.2 Å in a flexible network, if its bonds match), and the main spins and their couplings within 15%, in HSE06 or on a mesh if one was run. Spins and tensors are averaged over it, since the supercell and its k-point often have less symmetry than the defect. Where they split like nuclei by more than that, the group found is too low. A shell is the nuclei of one element that lie about as far from the defect's middle and whose principal values match within about 5% of the largest, by symmetry or by chance. Its values are their mean, and its place, neighbours and axis are those of one of them. Only the defect's own atoms, those with the most spin and the most strongly coupled are given, and none that lies nearly as close to the defect's image in the next cell. The values are for one frozen structure, whose spin can be gathered on fewer atoms than ESR finds. A real centre that hops or tunnels between like distortions shows their average, and one on another of the host's sites may differ.", "approximate_point_group": "Cs", "shells": [{"nucleus": "¹¹B", "count": 1, "role": "the defect's own", "place_Å": "0.00 0.00 0.00", "from_the_nearest_atom_with_the_most_spin_Å": 2.41, "neighbours": "3 C at 1.65 to 1.66 Å", "spin_on_each_atom": {"HSE06": 0.026, "DD-PBE0": 0.025, "r²SCAN": 0.017, "PBEsol": 0.024, "PBEsol on the mesh": 0.03}, "spin_in_its_sphere_in_HSE06": {"s": -0.001, "p": 0.003}, "isotropic_a_MHz": {"HSE06": -3.15, "DD-PBE0": -1.33, "r²SCAN": -6.43, "PBEsol": 3.86, "PBEsol on the mesh": 3.77}, "core's_part_of_a_in_HSE06_MHz": -0.3, "axial_b_MHz": {"HSE06": 2.08, "DD-PBE0": 1.92, "r²SCAN": 1.61, "PBEsol": 1.64, "PBEsol on the mesh": 2.03}, "principal_values_in_HSE06_MHz": [-5.29, -5.16, 1.01], "axis_of_b_in_HSE06": "0.00 0.97 0.24", "quadrupole_coupling_eQVzz/h_MHz": {"HSE06": 3.81, "DD-PBE0": 3.68, "r²SCAN": 3.7, "PBEsol": 3.33, "PBEsol on the mesh": 3.37}, "η_in_HSE06": 0.01}, {"nucleus": "¹³C", "count": 1, "role": "the one with the most spin in HSE06", "place_Å": "0.00 -2.27 -0.80", "neighbours": "3 Si at 1.86 Å", "spin_on_each_atom": {"HSE06": 0.58, "DD-PBE0": 0.541, "r²SCAN": 0.555, "PBEsol": 0.43, "PBEsol on the mesh": 0.451}, "spin_in_its_sphere_in_HSE06": {"s": 0.021, "p": 0.295}, "isotropic_a_MHz": {"HSE06": 80.2, "DD-PBE0": 71.2, "r²SCAN": 120, "PBEsol": 53.6, "PBEsol on the mesh": 57.2}, "core's_part_of_a_in_HSE06_MHz": -59.5, "axial_b_MHz": {"HSE06": 52.0, "DD-PBE0": 49.2, "r²SCAN": 51.6, "PBEsol": 38.7, "PBEsol on the mesh": 40.4}, "principal_values_in_HSE06_MHz": [184, 28.2, 28.2], "axis_of_b_in_HSE06": "0.00 0.95 0.31"}, {"nucleus": "²⁹Si", "count": 2, "place_Å": "-1.56 -3.01 -0.11", "from_the_nearest_atom_with_the_most_spin_Å": 1.86, "neighbours": "4 C at 1.86 to 1.89 Å", "spin_on_each_atom": {"HSE06": 0.006, "DD-PBE0": 0.007, "r²SCAN": 0.004, "PBEsol": 0.009, "PBEsol on the mesh": 0.01}, "spin_in_its_sphere_in_HSE06": {"s": -0.003, "p": -0.006, "d": 0.01}, "isotropic_a_MHz": {"HSE06": 27.4, "DD-PBE0": 24.5, "r²SCAN": 26.2, "PBEsol": 17.7, "PBEsol on the mesh": 17.6}, "axial_b_MHz": {"HSE06": 0.72, "DD-PBE0": 0.58, "r²SCAN": 0.63, "PBEsol": 0.22, "PBEsol on the mesh": 0.21}, "principal_values_in_HSE06_MHz": [28.9, 27.2, 26.2], "axis_of_b_in_HSE06": "-0.13 0.92 0.38"}, {"nucleus": "²⁹Si", "count": 1, "place_Å": "0.00 -2.12 -2.66", "from_the_nearest_atom_with_the_most_spin_Å": 1.86, "neighbours": "4 C at 1.86 to 1.89 Å", "spin_on_each_atom": {"HSE06": 0.005, "DD-PBE0": 0.006, "r²SCAN": 0.003, "PBEsol": 0.008, "PBEsol on the mesh": 0.008}, "spin_in_its_sphere_in_HSE06": {"s": -0.003, "p": -0.007, "d": 0.009}, "isotropic_a_MHz": {"HSE06": 25.7, "DD-PBE0": 23.0, "r²SCAN": 24.8, "PBEsol": 16.8, "PBEsol on the mesh": 17.2}, "axial_b_MHz": {"HSE06": 0.59, "DD-PBE0": 0.45, "r²SCAN": 0.49, "PBEsol": 0.1, "PBEsol on the mesh": 0.12}, "principal_values_in_HSE06_MHz": [26.9, 25.2, 25.0], "axis_of_b_in_HSE06": "0.00 0.95 0.32"}, {"nucleus": "¹³C", "count": 2, "place_Å": "-1.55 -4.79 -0.75", "from_the_nearest_atom_with_the_most_spin_Å": 2.96, "neighbours": "4 Si at 1.89 Å", "spin_on_each_atom": {"HSE06": 0.048, "DD-PBE0": 0.05, "r²SCAN": 0.051, "PBEsol": 0.051, "PBEsol on the mesh": 0.048}, "spin_in_its_sphere_in_HSE06": {"s": 0.003, "p": 0.029}, "isotropic_a_MHz": {"HSE06": 12.7, "DD-PBE0": 11.2, "r²SCAN": 15.6, "PBEsol": 8.64, "PBEsol on the mesh": 11.2}, "core's_part_of_a_in_HSE06_MHz": -5.82, "axial_b_MHz": {"HSE06": 5.42, "DD-PBE0": 5.59, "r²SCAN": 5.75, "PBEsol": 5.59, "PBEsol on the mesh": 5.12}, "principal_values_in_HSE06_MHz": [23.5, 7.36, 7.11], "axis_of_b_in_HSE06": "0.27 0.95 0.15"}, {"nucleus": "¹³C", "count": 1, "place_Å": "0.00 -3.90 -3.27", "from_the_nearest_atom_with_the_most_spin_Å": 2.96, "neighbours": "4 Si at 1.88 to 1.89 Å", "spin_on_each_atom": {"HSE06": 0.04, "DD-PBE0": 0.041, "r²SCAN": 0.042, "PBEsol": 0.042, "PBEsol on the mesh": 0.045}, "spin_in_its_sphere_in_HSE06": {"s": 0.002, "p": 0.023}, "isotropic_a_MHz": {"HSE06": 11.5, "DD-PBE0": 10.2, "r²SCAN": 13.6, "PBEsol": 7.61, "PBEsol on the mesh": 9.61}, "core's_part_of_a_in_HSE06_MHz": -4.63, "axial_b_MHz": {"HSE06": 4.42, "DD-PBE0": 4.54, "r²SCAN": 4.7, "PBEsol": 4.56, "PBEsol on the mesh": 4.75}, "principal_values_in_HSE06_MHz": [20.4, 7.24, 6.96], "axis_of_b_in_HSE06": "0.00 0.82 0.57"}, {"nucleus": "¹³C", "count": 2, "place_Å": "-1.42 0.50 -0.69", "from_the_nearest_atom_with_the_most_spin_Å": 3.12, "neighbours": "1 B at 1.65 Å and 3 Si at 1.91 to 1.92 Å", "spin_on_each_atom": {"HSE06": 0.038, "DD-PBE0": 0.04, "r²SCAN": 0.04, "PBEsol": 0.041, "PBEsol on the mesh": 0.038}, "spin_in_its_sphere_in_HSE06": {"s": 0.002, "p": 0.023}, "isotropic_a_MHz": {"HSE06": 8.02, "DD-PBE0": 7.12, "r²SCAN": 11.4, "PBEsol": 5.49, "PBEsol on the mesh": 6.58}, "core's_part_of_a_in_HSE06_MHz": -4.64, "axial_b_MHz": {"HSE06": 4.41, "DD-PBE0": 4.55, "r²SCAN": 4.68, "PBEsol": 4.57, "PBEsol on the mesh": 4.16}, "principal_values_in_HSE06_MHz": [16.8, 3.74, 3.47], "axis_of_b_in_HSE06": "-0.30 0.94 0.13"}, {"nucleus": "¹³C", "count": 1, "place_Å": "0.00 -0.29 1.64", "from_the_nearest_atom_with_the_most_spin_Å": 3.14, "neighbours": "1 B at 1.66 Å and 3 Si at 1.90 to 1.92 Å", "spin_on_each_atom": {"HSE06": 0.032, "DD-PBE0": 0.034, "r²SCAN": 0.035, "PBEsol": 0.036, "PBEsol on the mesh": 0.038}, "spin_in_its_sphere_in_HSE06": {"s": 0.002, "p": 0.019}, "isotropic_a_MHz": {"HSE06": 7.54, "DD-PBE0": 6.74, "r²SCAN": 10.4, "PBEsol": 5.32, "PBEsol on the mesh": 5.83}, "core's_part_of_a_in_HSE06_MHz": -3.85, "axial_b_MHz": {"HSE06": 3.78, "DD-PBE0": 3.88, "r²SCAN": 4.03, "PBEsol": 3.9, "PBEsol on the mesh": 4.1}, "principal_values_in_HSE06_MHz": [15.1, 4.05, 3.48], "axis_of_b_in_HSE06": "0.00 0.81 0.58"}], "agreement_between_methods": {"about": "Each is against HSE06. The overlap is 1 − Σ|s − s′|/Σ(|s| + |s′|) over all atoms, and is 1 where their spins are the same. The counts and the mean are over the shells above that have a principal value of 5 MHz or more in HSE06, and the mean is of the changes' sizes, in the principal value whose axis lies nearest to that of HSE06's largest.", "DD-PBE0": {"overlap_of_the_atoms'_spins": 0.96, "shells_with_the_same_sign_of_a": "8 of 8", "same_strongest_shell": true, "mean_change_in_the_largest_principal_value_percent": 11}, "r²SCAN": {"overlap_of_the_atoms'_spins": 0.96, "shells_with_the_same_sign_of_a": "8 of 8", "same_strongest_shell": true, "mean_change_in_the_largest_principal_value_percent": 20}, "PBEsol": {"overlap_of_the_atoms'_spins": 0.85, "shells_with_the_same_sign_of_a": "7 of 8", "same_strongest_shell": true, "mean_change_in_the_largest_principal_value_percent": 38}}, "host_crystal": {"space_group": "P6_3mc", "primitive_cell_Å": ["3.0779 0.0000 0.0000", "-1.5390 2.6655 0.0000", "0.0000 0.0000 10.0772"], "supercell_matrix": [[0, 4, 0], [2, -1, -1], [-5, -2, 0]], "nearest_image_Å": 12.3}, "run_times": ["a rough start in PBEsol or PBEsol+U, an HSE06 relaxation, and the couplings in HSE06 and then in the three other methods, and in PBEsol on a mesh, in VASP (160 atoms): 3,549 s on 16 vCPUs (AMD EPYC)."]}